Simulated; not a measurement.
{"formula": "K2Se2S", "space_group": "Cmc2_1", "property": "orbital make-up of the electronic states", "method": {"name": "r²SCAN+rVV10, with Löwdin's projections of the states", "program": "our DFT code", "known_error": "In our tests on 61 crystals, our DFT code and VASP agreed within 0.05 eV on a centre and 1 point on a share nine times in ten, but another choice of orbitals often changes a share by 10 to 60% of itself, and typically moves a centre by 0.1 eV, or by 0.3 for an early metal's d and 0.7 for a metal's p."}, "notes": ["Our DFT code projects the states on free atoms' orbitals, made orthogonal by Löwdin's method, and our own script averages over energy, so counts and shares are approximate.", "A shell's centre is the mean energy of the middle 80% of its filled states, over all its element's atoms, and its marks are the means around their 10% and 90% points. Its count includes its share of the bonds, so a formally empty shell has one too.", "Energies are from the valence-band top, and states are counted down to −17 eV. A shell may have gaps between its marks, so its centre is a mean and needn't be a level. Weight in a distant band can pull a mark far out, and the centre too.", "The shares of the highest filled and the lowest empty state are means over any states that are degenerate with them. Those within 0.3 eV can differ, since a flatter band nearby can outweigh that state.", "The rest of the states lies in shells that aren't named, such as most elements' outer s, or in no orbital, as between the atoms. Most metals' empty p shells aren't projected on, so their neighbours' counts and shares take in part of that weight.", "These states are calculated without spin–orbit coupling, which would split Se 4p.", "The remaining notes are on the crystal's structure and ground state.", "The gap in r²SCAN+rVV10 is typically 20 to 30% too narrow, by our tests."], "structure": {"cell": {"a": 7.526, "b": 10.462, "c": 7.421}, "sites": [["K", "4a", 0, 0.091, 0], ["K", "4a", 0, 0.3985, 0.246], ["Se", "8b", 0.2396, 0.3442, 0.8608], ["S", "4a", 0, 0.304, 0.6876]], "relaxed_in": "r²SCAN+rVV10", "starting_structure": "a calculated one, made by putting other elements into a structure from the Materials Project or the Crystallography Open Database and relaxing it with the learned potential PET-OMat"}, "values": {"filled_shells": {"K 3p": {"electrons_per_atom": 6.0, "centre_eV": -13.58, "lower_mark_eV": -13.9, "upper_mark_eV": -13.3}, "Se 4p": {"electrons_per_atom": 4.7, "centre_eV": -1.91, "lower_mark_eV": -5.2, "upper_mark_eV": -0.4}, "S 3p": {"electrons_per_atom": 4.3, "centre_eV": -3.62, "lower_mark_eV": -7.8, "upper_mark_eV": -0.4}}, "shares_within_0.3_eV_of_the_valence_band_top_percent": {"Se 4p": 62, "S 3p": 33, "the rest": 5}, "shares_within_0.3_eV_of_the_conduction_band_bottom_percent": {"Se 4p": 46, "S 3p": 29, "the rest": 25}, "shares_of_the_highest_filled_state_percent": {"Se 4p": 62, "S 3p": 35, "the rest": 3}, "shares_of_the_lowest_empty_state_percent": {"Se 4p": 43, "S 3p": 28, "the rest": 29}}, "ground_state": {"method": "r²SCAN+rVV10", "program": "our DFT code", "energy_above_hull_meV_per_atom": 32, "magnetic_order": "none"}, "notes_on_the_results": {"notes": ["The highest energy at which K 3p holds most of the states is −13.27 eV, and the next band begins 0.65 eV above that."]}, "run_times": {"this_property": ["Our DFT code, r²SCAN+rVV10 single point with density of states (10 atoms, 4×4×4 k-mesh, 648-point k-mesh for the density of states): 29 s on 16 vCPUs (Intel Xeon)."]}}